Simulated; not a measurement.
{"formula": "Cs2NaScF6", "space_group": "Fm-3m", "property": "point defect", "of": {"defect": "Na vacancy"}, "method": {"name": "HSE06 supercell at one k-point, with the atoms held where r²SCAN left them after a search in PBEsol, and corrected for its size", "program": "VASP 6.6.1, with our DFT code for the band gap and the permittivities, and pydefect 0.10.1 for the correction", "known_error": "This sort of defect wasn't checked systematically, but donors' levels deeper than 0.1 eV were 0.3 eV from measured ones on average, and anion vacancies' 0.5 eV; it binds localised holes less deeply than our study in r²SCAN, by up to 2 eV in the widest gaps."}, "notes": ["Charges from +1 to −1 were calculated, in a supercell of 60 atoms whose images lie 10.8 Å apart. There, at one mean-value k-point, away from Γ, VASP relaxed ten defect structures with PBEsol, and then, with r²SCAN, the best at each charge that the defect held. A relaxation stops, often at its first step in the second functional, once it is predicted to gain under 4 meV more in the first or 8 meV in the second, and that gain is counted. One that runs out of steps may have up to 50 meV left. The size correction (after Kumagai and Oba) uses a static permittivity of 7.0.", "The remaining notes are on the crystal's structure and ground state.", "The gap of a halide in r²SCAN is typically 25 to 35% too narrow, by our tests."], "caution": "Some of these results are doubtful; see the notes after them.", "values": {"host_band_gap_eV": 9.44, "stable_charges": [0, -1], "further_charges_may_be_stable": true, "transition_levels": [{"charges": "0/-1", "above_valence_band_eV": null, "below_conduction_band_eV": null}]}, "structure": {"cell": {"a": 8.823}, "sites": [["Cs", "8c", 0.25, 0.25, 0.25], ["Na", "4a", 0, 0, 0], ["Sc", "4b", 0.5, 0.5, 0.5], ["F", "24e", 0.2697, 0, 0]], "relaxed_in": "r²SCAN", "starting_structure": "a calculated one from the Materials Project"}, "ground_state": {"method": "r²SCAN", "program": "our DFT code", "energy_above_hull_meV_per_atom": 0, "magnetic_order": "none"}, "notes_on_the_results": {"notes": ["VASP then ran HSE06 on two of the defect's structures and on the perfect cell, with the atoms held. Those are the states that were stable in r²SCAN or might become so, and the hybrid hasn't tested any other charge. The valence-band top is the perfect cell's highest level, moved by r²SCAN's step from its k-point to the true top, and the gap of 9.4 eV is HSE06's by our DFT code.", "As the Fermi level rises through the gap, the defect's charge goes from 0 to −1. (0/−1) isn't settled: at a charge of 0, the study in r²SCAN, with self-interaction taken out, traps its hole, and the hybrid binds it less than that study does, and by under 0.6 eV if at all, on a structure from that study. It isn't known whether the defect can turn positive.", "Counting from the valence-band top, the study from r²SCAN's energies, in the same gap, has (0/−1) at 2.16 eV. That study's energy at a charge of 0 isn't plain r²SCAN's, whose self-interaction tends to spread a carrier. The trapped hole's energy is taken from its orbital, as calculated in the same structure without that carrier.", "At a charge of −1, its 6 nearest F (at first 2.38 Å away) move about 0.15 Å outwards.", "With self-interaction taken out, the study in r²SCAN traps a hole 2.16 eV from the valence-band top, at a charge of 0. Methods can differ by half an eV or more on such a carrier, even on one structure.", "These further numbers aren't settled. A state at a charge of 0 isn't counted, since a carrier is bound less than in r²SCAN with its self-interaction taken out. If it is counted, then by HSE06's own states, at 0 and −1, (0/−1) lies 0.46 eV above the valence-band top.", "No starting structure put a second hole into the first one's distortion, so a state with two may lie lower than any here, which would deepen its level or add one.", "HSE06 often makes so wide a gap too narrow, by a few tenths of an eV or, in the widest, by over 2 eV, so levels may lie further from one edge or both than is given, and one just inside the true gap may be missed."]}, "run_times": {"this_property": ["Our DFT code, r²SCAN single point (10 atoms, 4×4×4 k-mesh): 4 s on 4 vCPUs (AMD EPYC).", "Our DFT code, HSE06 single point with band energies (10 atoms, 3×3×3 k-mesh, bands at 3 k-points): 15 s on 16 vCPUs (AMD EPYC).", "Our DFT code, r²SCAN single point with band energies (10 atoms, 5×5×5 k-mesh, bands at 4 k-points): 4 s on 4 vCPUs (AMD EPYC).", "Our DFT code, r²SCAN DFPT Γ-point phonons, permittivity and Born charges with their ground state (10 atoms, 4×4×4 k-mesh, further k-points of its own for the field's response): 33 s on 4 vCPUs (AMD EPYC).", "pydefect, finite-size charge corrections, 16 runs: 2 to 4 s each on 4 vCPUs, summing to 34 s.", "Its runs, timed or not, include those on the perfect crystal, and the semilocal search for the defect's structures."]}}